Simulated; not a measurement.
{"property": "core-level binding energies and their shifts (XPS)", "surface": "hydroxylated hexagonal La₂O₃(0001), with 10.0 OH per nm²", "species": "HBr (hydrogen bromide), after a reaction on the surface. It is split into Br (bonded to the surface's La) and H (bonded to the surface's O). Within the adsorbate 1 Br–H bond opened. Within the slab 1 O–H bond opened and 1 O–H bond formed.", "structure_from": "r²SCAN+rVV10 in our DFT code relaxed it, after a search with a learned potential. That search was for the whole adsorbate and met this product on the way, so other products may lie lower, and the barrier to it wasn't calculated. In that functional it lies at -2.41 eV from the clean slab and the free adsorbate.", "series": ["Core levels of the products of the adsorption of the hydrides of Ge, As, Se and Br on hydroxylated hexagonal La₂O₃(0001), with 10.0 OH per nm², changing the element", "Core levels of the products of the adsorption of the hydrogen halides on hydroxylated hexagonal La₂O₃(0001), with 10.0 OH per nm², changing the halogen", "Core levels of the products of the adsorption of HBr on hydroxylated crystalline oxides, changing the oxide", "Core levels of the products of the adsorption of HBr on hexagonal La₂O₃(0001), changing how the surface is ended"], "slab": "The slab was cut from the bulk crystal, with 2 layers of five planes, of which the lowest is held. Water was split on it, at places that were sought with the learned potential PET-MAD and ranked in r²SCAN+rVV10. Its top layer is an oxyhydroxide, with one OH in twelve buried. Its back is bare and relaxed. Here its cell has 60 O, 36 La, 13 H and Br in all, on 1.20 nm², which makes 0.83 of the added species per nm². The ending has many forms. This is the lowest that a search found in this cell, and an adsorbate may bring about a lower one. The clean face is metastable, as a rearranged form of a slab of 108 atoms lies about 0.2 eV lower in r²SCAN+rVV10.", "definition": "A binding energy is the energy that takes one electron out of that atom's core shell, with the other electrons relaxed and the nuclei held, as in the main line of an X-ray photoelectron spectrum (XPS). It counts from the clean face's vacuum level, with the substrate's own lines held where they are on the clean face, as spectra are aligned in practice. A measured spectrum counts from the sample's Fermi level, and so lies several eV lower, so it's the distances between the lines here, the substrate's included, that compare with one. A shift is this line less the other, so that a positive one is a higher binding energy. Its initial-state part is the change in the depth of the shell's Kohn–Sham level without a hole, and its final-state part is the rest, which is negative where the hole is better screened. Satellites, multiplets and vibrations are left out.", "method": "Plane-wave PAW DFT in VASP 6.6.1, in r²SCAN, HSE06 and PBEsol, all on that one structure, with a cutoff of 450 eV, real-space projectors, Gaussian smearing of 0.05 eV, the Γ point, and the Coulomb kernel cut off across the vacuum. The PAW files are O, La, H and Br_GW. Each energy is the difference of two self-consistent total energies, with and without the hole (ΔSCF). The hole is spherical and has no spin, and the rest of the core is frozen. The runs have no spin. The electron leaves the slab. Our own classical correction turns the thin slab, with a hole in every cell, into a thick solid with one hole. It treats the hole as a charge in a layered dielectric (after Komsa and Pasquarello, Phys. Rev. Lett. 110, 095505, 2013), whose permittivity is the slab's own answer to a field in r²SCAN. With a hole the bands' fillings are held, with few or no empty bands, so VASP's warnings of too few bands and of their order are expected. The energy is minimised until a step gains under 3 meV, or for at most 16 steps (twice, if those still gain over 30), in PBEsol from the ground state's orbitals, and then in each other functional from the last one's. That aims at the state which grows out of the ground state, though where the hole pulls an empty level down, electrons can drift into it. Charges are Bader's, from critic2, and count the hole's own. They're only a rough guide to a shift, since a hole makes its atom's basin swell, and the border between two atoms of one element moves easily. So a species' gain of Bader electrons overstates what the hole draws from the slab, most of all where its atom is bonded to the surface. A bond here is a distance within about 0.4 Å of the sum of two covalent radii.", "scale": "The calculation gives only differences, so each functional is made to match one measured line of each element, which no shift depends on: Br 3d5/2 at 77.36 eV in HBr gas (as given by Beach, 1985); O 1s at 539.9 eV in H2O gas (as given by Ozaki et al., 2016).", "known_errors": "Our lab check was on OH, water and small molecules on oxides, half of them on TiO₂. r²SCAN missed 14 measured shifts between two lines of one element in one sample by 0.30 eV on average, or 11% of their mean size (HSE06 by 0.31 eV and PBEsol by 0.29 eV), and by 1.1 at most, and had the right sign in 14 of the 14 of 0.2 eV or more. It missed 4 distances between lines of unlike elements by 0.34 eV on average, or 0.16% (HSE06 by 0.26 eV and PBEsol by 0.53 eV), and by 0.5 at most. That met our own marks. It had no case like this one, with such a species on this sort of substrate, so these values' errors may be larger. On the molecules by which we chose the PAW files, r²SCAN's shifts differed on average from those of all-electron PySCF, whose whole core relaxes, by 0.08 eV for Br (3%; 4 molecules; 0.01 eV in the final-state part alone) and 0.03 eV for O (2%; 8 molecules; 0.05 eV in the final-state part alone). In tests on a few insulators and semiconductors, a line moved by 0.03 eV on average and 0.16 at most with the holes twice as far apart, at the same coverage (21 holes, in PBEsol); by 0.03 eV on average and 0.10 at most with a thicker slab (9 holes, in PBEsol); by 0.01 eV on average and 0.08 at most with a finer k-mesh (15 holes, in PBEsol); by 0.03 eV on average and 0.13 at most with a cutoff of 600 eV and exact projectors (9 holes, in r²SCAN). Between our thin slabs of one compound, the distance of the substrate's own lines from each other varies by up to about 0.4 eV (0.7 in SrTiO₃). No shift of a surface species from a free molecule was checked against measurements, and such a one also has the error of the face's vacuum level. The lines are for this coverage, and include the field of the species in the other cells. In three PBEsol tests outside metals, a quarter of the coverage moved a line by 0.14 to 0.37 eV, or 14 to 27% of the species' change to the vacuum level. A line also depends on its structure: bonds 0.02 Å shorter moved one molecule's Hf 4f by 0.22 eV.", "not_calculated": "La's line, which charge transfer splits in two.", "substrate": {"about": "Its own lines are of a hole on one atom near the clean slab's middle, which is only 6 Å under its outermost atoms, moved by their initial-state shifts to the mean of that element's atoms there.", "doubt": "The energy of the hole in O was slow to settle, so such a line, and the shifts from it, are less sure.", "binding_energy_eV": {"O 1s": {"r²SCAN": 532.08, "HSE06": 532.0, "PBEsol": 532.34}}, "standard_deviation_of_those_atoms'_levels_in_r²SCAN_eV": {"O": 0.11}, "electronic_permittivity_in_the_slab's_middle_in_r²SCAN": 4.2, "change_of_the_vacuum_level_from_the_clean_face's_in_r²SCAN_eV": 0.89}, "lines": [{"line": "Br 3d5/2", "atom": "Br1", "which_is": "Br, bonded to 2 La of the surface", "atoms_like_it_with_itself": 1, "bond_lengths_ang": {"surface La": [3.33, 3.44]}, "hydrogen_bonds": ["accepted from O, 2.52 Å from the H", "accepted from O, 2.44 Å from the H"], "height_over_the_clean_face's_outermost_heavy_atom_ang": 1.0, "doubt": "Its energy was slow to settle, as La₂O₃'s is without a hole too, and so is a little less sure.", "binding_energy_eV": {"r²SCAN": 72.14, "HSE06": 72.13, "PBEsol": 72.23}, "shifts": [{"from": "free HBr's Br bonded to H", "eV": {"r²SCAN": -5.22, "HSE06": -5.23, "PBEsol": -5.13}, "initial-state_part_in_r²SCAN_eV": -2.93, "final-state_part_in_r²SCAN_eV": -2.29}], "in_r²SCAN": {"bader_charge_without_and_with_the_hole_e": [-0.78, 0.02], "species'_gain_of_bader_electrons_with_the_hole": 0.2, "correction_for_the_hole's_images_already_included_eV": 3.15}}, {"line": "O 1s", "atom": "O2", "which_is": "surface O bonded to 2 H and 2 La", "atoms_like_it_with_itself": 1, "bond_lengths_ang": {"H": [0.97, 1.02], "La": [2.6, 3.05]}, "hydrogen_bonds": ["donated to O, 1.55 Å from the H", "donated to O, 1.97 Å from the H"], "height_over_the_clean_face's_outermost_heavy_atom_ang": 0.3, "doubt": "Its energy was slow to settle, as La₂O₃'s is without a hole too, and so is a little less sure.", "binding_energy_eV": {"r²SCAN": 536.19, "HSE06": 536.19, "PBEsol": 536.09}, "shifts": [{"from": "the substrate's own line", "eV": {"r²SCAN": 4.11, "HSE06": 4.19, "PBEsol": 3.75}, "initial-state_part_in_r²SCAN_eV": 2.13, "final-state_part_in_r²SCAN_eV": 1.98}], "in_r²SCAN": {"bader_charge_without_and_with_the_hole_e": [-1.37, -0.86], "correction_for_the_hole's_images_already_included_eV": 3.01}}], "agreement_of_the_functionals": {"shifts_whose_sign_they_agree_on": 2, "shifts_whose_sign_they_disagree_on": 0, "their_mean_span": "0.27 eV, or 6% of the shifts' mean size"}, "clean_face's_top_atoms'_binding_energies_in_r²SCAN_eV": ["O bonded to H and 2 La, 0.0 Å deep: 534.17", "O bonded to H and 3 La, 0.3 Å deep: 534.66", "O bonded to 4 La, 2.4 Å deep: 532.16", "O bonded to 6 La, 3.3 Å deep: 531.82", "O bonded to 5 La, 3.2 Å deep: 531.90"], "structure": {"about": "In Å, with z along the outward normal. The atoms with lines are numbered, and the rest of the species and the slab's nearest atoms follow.", "cell_ang": [[11.786, 0.0, 0.0], [-5.893, 10.207, 0.0], [0.0, 0.0, 23.0]], "atoms": ["Br1 0.00 0.00 0.00", "O2 -4.57 5.22 -0.73", "H -4.27 6.15 -0.72", "H -5.59 5.26 -0.64", "H -4.61 8.34 -0.90", "H -7.31 8.38 -1.00", "O -7.07 5.40 -1.06", "La -3.86 3.67 -2.69", "H -5.92 2.91 -0.38", "H -1.91 4.80 -0.88", "H 1.64 2.16 -0.47", "O -4.27 7.86 -1.68", "H -1.81 2.19 -0.47", "O -1.79 5.15 -1.76", "O -5.93 2.60 -1.29", "La -5.99 6.67 -3.01", "H -7.62 5.99 -0.54", "O -7.62 8.13 -1.88", "O -5.95 4.33 -3.59", "La 2.06 0.31 -2.60", "O 1.94 2.44 -1.35", "La -2.17 0.32 -2.64", "O -2.05 2.42 -1.37", "O -0.04 0.91 -3.43"]}, "run_times": ["the ground state of a slab in VASP, in PBEsol and then r²SCAN and then HSE06, with its answer to a field (110 atoms): 3,505 s on 16 vCPUs (AMD EPYC).", "a core hole of a slab in VASP, in PBEsol and then r²SCAN and then HSE06, 2 runs (110 atoms): 2,235 to 2,584 s each on 16 vCPUs (AMD EPYC, Intel Xeon)."]}